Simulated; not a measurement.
{"formula": "Ba2RuPtP", "space_group": "P4/nmm", "property": "orbital make-up of the electronic states", "method": {"name": "r²SCAN+rVV10, with Löwdin's projections of the states", "program": "our DFT code", "known_error": "In our tests on 61 crystals, our DFT code and VASP agreed within 0.05 eV on a centre and 1 point on a share nine times in ten, but another choice of orbitals often changes a share by 10 to 60% of itself, and typically moves a centre by 0.1 eV, or by 0.3 for an early metal's d and 0.7 for a metal's p."}, "notes": ["Our DFT code projects the states on free atoms' orbitals, made orthogonal by Löwdin's method, and our own script averages over energy, so counts and shares are approximate.", "A shell's centre is the mean energy of the middle 80% of its filled states, over all its element's atoms, and its marks are the means around their 10% and 90% points. Its count includes its share of the bonds, so a formally empty shell has one too.", "Energies are from the Fermi level, and states are counted down to −12 eV, or −17 for Ba 5p and P 3p. A shell may have gaps between its marks, so its centre is a mean and needn't be a level. Weight in a distant band can pull a mark far out, and the centre too.", "Densities of states are of both spins, and are converged to about 5%, except beside narrow peaks and in dips. Those at the Fermi level are averaged over about 0.1 eV, so beside a steep edge they take in its tail.", "The rest of the states lies in shells that aren't named, such as most elements' outer s, or in no orbital, as between the atoms. Most metals' empty p shells aren't projected on, so their neighbours' counts and shares take in part of that weight.", "The empty d shell of Ba is projected on for the shares, and not for the counts.", "The d shell of Ba is wide enough to take in part of the neighbours' states, so its weight at the Fermi level can be too high.", "These states are calculated without spin–orbit coupling, which would split Ba 5p and Pt 5d."], "structure": {"origin_choice": 2, "cell": {"a": 4.197, "c": 15.404}, "sites": [["Ba", "2c", 0.25, 0.25, 0.1754], ["Ba", "2c", 0.25, 0.25, 0.5906], ["Ru", "2a", 0.75, 0.25, 0], ["Pt", "2c", 0.25, 0.25, 0.3759], ["P", "2c", 0.25, 0.25, 0.9285]], "relaxed_in": "r²SCAN+rVV10", "starting_structure": "a calculated one from the Alexandria database"}, "values": {"filled_shells": {"Ba 5p": {"electrons_per_atom": 6.0, "centre_eV": -13.81, "lower_mark_eV": -14.3, "upper_mark_eV": -12.9}, "Ru 4d": {"electrons_per_atom": 7.6, "centre_eV": -2.86, "lower_mark_eV": -5.7, "upper_mark_eV": -1.1}, "Pt 5d": {"electrons_per_atom": 9.5, "centre_eV": -2.93, "lower_mark_eV": -3.4, "upper_mark_eV": -2.4}, "P 3p": {"electrons_per_atom": 3.8, "centre_eV": -4.3, "lower_mark_eV": -5.9, "upper_mark_eV": -1.6}}, "states_at_the_fermi_level_per_eV_per_atom": 0.42, "mean_states_per_eV_per_atom_in_ranges_from_the_fermi_level": {"−1.5 to 0 eV": 0.41, "−0.3 to 0 eV": 0.4, "0 to 0.3 eV": 0.41, "0 to 1.5 eV": 0.66}, "shares_at_the_fermi_level_percent": {"Ba 5d": 53, "Ru 4d": 13, "P 3p": 6, "Pt 5d": 3, "the rest": 25}, "states_at_the_fermi_level_per_eV_per_atom_of_its_element": {"Ba 5d": 0.55, "Ru 4d": 0.27, "Pt 5d": 0.067, "P 3p": 0.12}}, "ground_state": {"method": "r²SCAN+rVV10", "program": "our DFT code", "energy_above_hull_meV_per_atom": 78, "magnetic_order": "none"}, "notes_on_the_results": {"notes": ["Within 1.5 eV of the Fermi level the density of states, per eV and atom and averaged over about 0.1 eV, is highest (1.04) at +1.15 eV. Within 1.5 eV of the Fermi level it is lowest (0.25) at −0.85 eV."]}, "run_times": {"this_property": ["Our DFT code, r²SCAN+rVV10 single point with density of states, 2 runs (10 atoms, 243 k-points, 1,280-point k-mesh for the density of states): 29 to 35 s each on 16 vCPUs (Intel Xeon).", "Of these, the runs added for the analysis of the shells (methods run: r²SCAN+rVV10) used 9.3 vCPU-minutes.", "Of these, the runs added for the analysis of the Fermi level (methods run: r²SCAN+rVV10) used 7.7 vCPU-minutes.", "A calculation may also rest on runs that weren't added for it."]}}